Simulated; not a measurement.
{"formula": "Ba5Sb2OSe", "space_group": "P4/mmm", "property": "surface energy and band edges", "of": {"face": "(1 0 0)", "terminations": ["Ba2Sb2, with Ba3OSe at 2.58 Å beneath it as cut", "Ba3OSe, with Ba2Sb2 at 2.58 Å beneath it as cut"]}, "method": {"name": "r²SCAN+rVV10 on a slab", "program": "dft"}, "notes": ["The cut breaks 9.4 Ba–Sb (3.65 to 3.68 Å), 3.1 Ba–Se (3.64 Å) and 1.6 Ba–O (2.58 Å) bonds per nm², for the two new faces together.", "The slab's two sides differ, so its energy and stress are their means, and any pair of numbers is in the order of the terminations.", "The slab is bare and stoichiometric. A learned potential (PET-OMat) chose its cut.", "The values leave out spin–orbit coupling.", "The remaining notes are on the crystal's structure and ground state.", "Without spin–orbit coupling, a narrow gap in r²SCAN+rVV10 of a compound of Sb, Te, Hg or Tl can be too wide as well as too narrow.", "With spin–orbit coupling a gap in r²SCAN+rVV10 is usually too narrow, so it needn't be nearer the real one than the gap without."], "caution": "Some of these results are doubtful; see the notes after them.", "structure": {"cell": {"a": 5.152, "c": 12.444}, "sites": [["Ba", "1a", 0, 0, 0], ["Ba", "2e", 0, 0.5, 0.5], ["Ba", "2h", 0.5, 0.5, 0.2518], ["Sb", "2g", 0, 0, 0.2925], ["O", "1d", 0.5, 0.5, 0.5], ["Se", "1c", 0.5, 0.5, 0]], "relaxed_in": "r²SCAN+rVV10", "starting_structure": "a calculated one from the Alexandria database", "slab": {"atoms": 36, "thickness_A": 20.6, "surface_cell": {"a": 5.15, "b": 12.44, "gamma": 90.0}}}, "values": {"mean_surface_energy_J_per_m2": null, "ionisation_energy_eV": null, "electron_affinity_eV": null}, "ground_state": {"method": "r²SCAN+rVV10", "program": "dft", "energy_above_hull_meV_per_atom": 51, "magnetic_order": "none"}, "notes_on_the_results": {"notes": ["As cut, the slab has an electric field inside, from a polar cut or from charge that passes between its sides, and it wasn't relaxed. Another termination of this face needn't have one. Such a field tilts a slab's levels, and makes its energy depend on its thickness. So its figures are unreliable, and none is given as a value."], "on_the_method": {"known_error": "None applies, since it gives no value."}}, "run_times": {"this_property": ["The learned potential PET-OMat, first guess at the structure, which DFT may not use (9 atoms): 8 s on 4 vCPUs (AMD EPYC).", "The learned potential PET-OMat, screening and relaxations of candidate slabs, 4 runs (at most 128 atoms): from 33 s (1 face) to 3.7 min (12 faces) on 16 vCPUs (AMD EPYC), summing to 6.1 min.", "r²SCAN+rVV10 single point, 8 runs: from 10 s (9 atoms, 108 k-points) to 53 s (18 atoms, 36 k-points, cell with vacuum) on 4 vCPUs (Intel Xeon), summing to 3.1 min.", "r²SCAN+rVV10 single point, 17 runs: from 11 s (9 atoms, 715 k-points) to 8.9 min (90 atoms, 33 k-points, cell with vacuum) on 16 vCPUs, summing to 43 min.", "r²SCAN+rVV10 relaxation in a fixed cell (9 atoms, 25 k-points, cell with vacuum, 4 steps): 20 s on 4 vCPUs (Intel Xeon).", "r²SCAN+rVV10 relaxation in a fixed cell, 8 runs (cell with vacuum): from 13 s (18 atoms, 25 k-points, 6 steps) to 9.2 min (90 atoms, 14 k-points, 7 steps) on 16 vCPUs, summing to 26 min.", "r²SCAN+rVV10 single point with band energies, 4 runs (cell with vacuum): from 46 s (18 atoms, 36 k-points, bands at 17 k-points) to 18 min (90 atoms, 33 k-points, bands at 13 k-points) on 16 vCPUs (Intel Xeon), summing to 39 min.", "r²SCAN+rVV10 single point with band energies (9 atoms, 64 k-points, bands at 1 k-point): 9 s on 4 vCPUs (Intel Xeon).", "HSE06 single point with band energies (9 atoms, 64 k-points, bands at 1 k-point): 26 s on 16 vCPUs (AMD EPYC).", "HSE06 single point (9 atoms, 16 k-points, cell with vacuum): 17 s on 16 vCPUs (Intel Xeon).", "Together these used 31 vCPU-hours.", "These runs were for 6 cuts of its faces together."]}}